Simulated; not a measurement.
{"formula": "RaPtCm2O5", "space_group": "P4/mbm", "property": "band gap", "method": {"name": "HSE06, without phonons or spin–orbit coupling, but for the values that name the coupling", "program": "dft", "known_error": "We have no test on such magnets, and in our tests on four magnetic dioxides of actinides HSE06 missed the measured gap by 0.3 eV on average."}, "notes": ["Whether the gap is direct is judged in the zone of the magnetic cell, which is twice as large as the crystal's primitive cell and folds its bands.", "That is with the moments along c, and is only an estimate, since a magnet's band edges may be other states in the two methods.", "The remaining notes are on the crystal's structure and ground state.", "Nearly all the compounds of Cm and Ra from which the hull is built are copies of like elements' compounds, so a missing competing phase is likelier than usual.", "r²SCAN can choose the wrong magnetic order, or give one to a crystal that really has none."], "caution": "The crystal's structure or ground state is in some doubt; see the notes after the results.", "values": {"band_gap_eV": 4.01, "gap_type": "indirect", "least_direct_gap_eV": 4.06, "band_gap_with_spin_orbit_eV": 3.73}, "structure": {"cell": {"a": 6.763, "c": 5.973}, "sites": [["Ra", "2a", 0, 0, 0], ["Pt", "2d", 0, 0.5, 0], ["Cm", "4h", 0.1745, 0.6745, 0.5], ["O", "2b", 0, 0, 0.5], ["O", "8k", 0.3614, 0.8614, 0.2558]], "relaxed_in": "r²SCAN", "starting_structure": "a guess, made by putting other elements into another crystal's structure, with its cell estimated from like compounds, by learned potentials and a fit to DFT's volumes"}, "ground_state": {"method": "r²SCAN", "program": "dft", "energy_above_hull_meV_per_atom": 0, "band_gap_eV": 2.91, "band_gap_with_spin_orbit_eV": 2.64, "magnetic_order": "antiferromagnetic"}, "notes_on_the_results": {"notes": ["The gap with spin–orbit coupling is HSE06's, less the 0.28 eV that the coupling takes from the gap in r²SCAN on this structure.", "The remaining notes are on the crystal's structure and ground state.", "The ground state's band edges weren't searched for again with spin–orbit coupling, so its gap with that may be too wide."]}, "run_times": {"this_property": ["HSE06 single point with band energies (36 atoms, 8 k-points, bands at 2 k-points, spin-polarised): 5.8 min on 32 vCPUs (Intel Xeon)."]}}